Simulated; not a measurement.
{"formula": "CdInNpCl6", "space_group": "P-31c", "property": "relaxed structure and formation energy", "method": {"name": "r²SCAN+U (U = 1 eV on Np)", "program": "dft", "known_error": "On 18 oxides and halides of Np and Pu in our tests, each left out of the fit of its elements' energies, it missed measured formation enthalpies by 0.04 eV per atom on average, but, partly against estimated enthalpies, it put some halides 0.05 to 0.27 too low."}, "notes": ["A learned potential took the relaxation's first steps, and DFT finished it. No distortion of lower symmetry was looked for, except any that an order of spins or orbitals brings, so the crystal may be unstable against one.", "The values with spin–orbit coupling rest on a further run, with no atom moved and the spins started along c. All the others leave it out.", "The hull is built from a list of measured and predicted phases of these elements, in the same method. Most of those were relaxed by a learned potential and then loosely by DFT, which in a few left the potential's cell as it was.", "The energies of the metals with a U, and of O₂, F₂ and Cl₂, each have a shift that is fitted to measured formation enthalpies.", "In our tests on halides, partly against estimated enthalpies, the method favoured trivalent Np too much, by up to 0.25 eV per atom, which bears on the energy above the hull.", "The formation energy is relative to hcp Cd, tetragonal In, Np's fitted energy and Cl₂'s fitted energy.", "Our list of phases has no other structure of this formula, so none was compared.", "The moments on neptunium are the spins alone, without the orbital moment, which opposes the spin and is usually as large or larger. The real moments on neptunium, and their order, may be quite different, or they may vanish.", "Neptunium has no stable isotope, so this crystal is radioactive.", "The formation energy isn't corrected for spin–orbit coupling.", "In our tests on NpO₂ and PuO₂, the gap in r²SCAN+U was 0.9 to 1.4 eV too narrow (against the measured gaps in McCleskey et al., J. Appl. Phys. 113, 013515, 2013).", "With spin–orbit coupling a gap in r²SCAN+U is usually too narrow, so it needn't be nearer the real one than the gap without.", "r²SCAN+U can choose the wrong magnetic order, or give one to a crystal that really has none."], "caution": "Some of these results are doubtful; see the notes after them.", "values": {"formation_energy_eV_per_atom": -1.704, "energy_above_hull_meV_per_atom": 63, "band_gap_eV": 2.73, "gap_is_direct": false, "least_direct_gap_eV": 2.77, "density_g_per_cm3": 3.85, "volume_Å3_per_atom": 32.41, "magnetic_order": "ferromagnetic", "kind_of_order_is_decided_in_this_method": false, "net_moment_μB_per_formula_unit": 4.0, "band_gap_with_spin_orbit_eV": 2.42, "dimensions_of_bonding": 3, "is_polar": false, "nearest_neighbours_Å": {"Cd–Cl": 2.65, "Np–Cl": 2.77, "In–Cl": 3.2}, "neighbours": {"Cd": "6 Cl at 2.65 Å [CdCl₆ octahedron, angles 84 to 94°]", "In": "6 Cl at 3.20 Å [InCl₆ octahedron]", "Np": "6 Cl at 2.77 Å [NpCl₆ octahedron, angles 80 to 95°]", "Cl": "1 Cd at 2.65 Å, 1 Np at 2.77 Å and 1 In at 3.20 Å"}, "lowest_mixture_of_other_formulas": [{"formula": "CdInCl3", "space_group": "Pnma", "share_of_atoms": 0.556, "formation_energy_eV_per_atom": -1.212, "structure_is_by_analogy": true}, {"formula": "NpCl3", "space_group": "P6_3/m", "share_of_atoms": 0.444, "formation_energy_eV_per_atom": -2.461, "structure_is_from": "the Materials Project"}], "energy_above_that_mixture_meV_per_atom": 63}, "structure": {"cell": {"a": 7.09, "c": 13.399}, "sites": [["Cd", "2c", "1/3", "2/3", 0.25], ["In", "2b", 0, 0, 0], ["Np", "2d", "2/3", "1/3", 0.25], ["Cl", "12i", 0.0134, 0.3741, 0.1379]], "relaxed_in": "r²SCAN+U (U = 1 eV on Np)", "before_relaxation": {"source": "a calculated one from the Alexandria database", "space_group": "P-31c", "cell": {"a": 7.1, "c": 13.66}, "sites": [["Cd", "2c", "1/3", "2/3", 0.25], ["In", "2b", 0, 0, 0], ["Np", "2d", "2/3", "1/3", 0.25], ["Cl", "12i", 0.007, 0.3732, 0.1389]]}}, "notes_on_the_results": {"notes": ["Through its 6 Cl, Cd shares edges with 3 Np, and corners with 6 In. Through its 6 Cl, In shares corners with 6 Cd and 6 Np. Through its 6 Cl, Np shares edges with 3 Cd, and corners with 6 In.", "The magnetic order is undecided, since the lowest states are too close to rank with confidence. The spins lie 7.1 Å or more apart and hardly couple, so they would be paramagnetic at all but the lowest temperatures.", "The gap depends on the order: in r²SCAN+U and on the same k-points, another state, with opposed spins and no net moment, has a gap that is 0.09 eV wider.", "Occupations of the f shells' natural orbitals, out of 1 for each spin, with U = 1 eV on Np: Np, majority 1.00 × 2, 0.99 × 2, 0.04, 0.02 × 2 and minority 0.04, 0.03 × 2, 0.01 × 3, 0.00. These 5f orbitals are found without spin–orbit coupling, which would mix them, so the real states are combinations of them.", "The electrons with a U may settle in several states, and this is the lowest that a search found in this cell.", "The band gap is indirect, from a point near k = (0.17, 0.17, 0.22) to Γ. Both edges of the gap belong to the majority spin. The least direct gap within one spin lies at Γ. Here k is in the reciprocal axes of the conventional cell."]}, "run_times": {"relaxation_and_ground_state": ["The learned potential PET-OMat, first guess at the structure, which DFT may not use (18 atoms): 11 s on 4 vCPUs (AMD EPYC).", "r²SCAN+U single point, 6 runs (18 atoms, spin-polarised): from 29 s (12 k-points, light settings) to 97 s (32 k-points) on 4 vCPUs (Intel Xeon), summing to 5.6 min.", "r²SCAN+U single point, 4 runs (36 atoms, 16 k-points, spin-polarised, light settings): 21 to 49 s each on 16 vCPUs, summing to 2.5 min.", "r²SCAN+U search for the lowest filling of the orbitals, 2 runs (18 atoms, 2×2×2 k-mesh, spin-polarised, light settings): 19 to 38 s each on 4 vCPUs (Intel Xeon).", "r²SCAN+U relaxation, 3 runs (18 atoms, spin-polarised): from 76 s to 5.2 min (both of those: 75 k-points, 2 steps) on 16 vCPUs (Intel Xeon), summing to 9.5 min.", "r²SCAN+U single point with band energies, 3 runs (18 atoms, spin-polarised): from 32 s (75 k-points, bands at 29 k-points) to 46 s (75 k-points, bands at 21 k-points) on 16 vCPUs (Intel Xeon), summing to 1.9 min.", "r²SCAN+U+SOC single point with band energies, 2 runs (18 atoms, 12 k-points): 2.8 min (bands at 11 k-points) and 17 min (with a search for the band edges over many further k-points) on 16 vCPUs (Intel Xeon).", "Together these used 9.4 vCPU-hours."]}}